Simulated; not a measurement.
{"formula": "Rb2Pa2PuTe6", "space_group": "C2/m", "property": "band gap", "method": {"name": "HSE06, without phonons or spin–orbit coupling", "program": "dft", "known_error": "We have no test on such magnets, and in our tests on four magnetic dioxides of actinides HSE06 missed the measured gap by 0.3 eV on average."}, "notes": ["The least direct gap is taken within one spin.", "HSE06 with spin–orbit coupling isn't set up here for magnets.", "Spin–orbit coupling, which is left out, splits a partly filled f shell, and may change this gap markedly.", "Coordinates of k are in the reciprocal axes of the conventional cell.", "The remaining notes are on the crystal's structure and ground state.", "Few compounds of Pa have been made, so a missing competing phase is likelier than usual.", "A partly filled 5f shell has several states in r²SCAN, and a calculation can end in one that is up to 0.1 eV per atom above the lowest, with another gap and another ranking of the magnetic orders. In our tests, r²SCAN's volumes for metals with moments on uranium, plutonium or americium ran from 6% too small to 15% too large.", "DFT can miss strong correlation in the 5f bands of protactinium and plutonium, so the real states at the Fermi level may be quite different.", "r²SCAN+rVV10 can give a metal moments that are too large, or that the real one lacks, and can choose the wrong order."], "caution": "The crystal's structure or ground state is in some doubt; see the notes after the results.", "values": {"band_gap_eV": 0.38, "gap_type": "indirect, but nearly direct", "valence_top_at": "zone-boundary point k = (0, 1, 0.5)", "conduction_bottom_at": "zone-boundary point k = (0.5, 0.5, −0.5)", "least_direct_gap_eV": 0.39, "least_direct_gap_at": "zone-boundary point k = (0, 1, 0)", "band_gap_with_spin_orbit_eV": null}, "structure": {"cell": {"a": 7.81, "b": 13.554, "c": 8.948, "beta": 106.62}, "sites": [["Rb", "4g", 0, 0.1637, 0], ["Pa", "4h", 0, 0.3322, 0.5], ["Pu", "2c", 0, 0, 0.5], ["Te", "4i", 0.2778, 0, 0.2958], ["Te", "8j", 0.2387, 0.1695, 0.7048]], "relaxed_in": "r²SCAN+rVV10", "starting_structure": "a calculated one from the Alexandria database"}, "ground_state": {"method": "r²SCAN+rVV10", "program": "dft", "energy_above_hull_meV_per_atom": 19, "band_gap_eV": 0.0, "band_gap_with_spin_orbit_eV": 0.0, "magnetic_order": "ferromagnetic", "kind_of_order_is_decided_in_this_method": false}, "notes_on_the_results": {"notes": ["Both edges belong to the majority spin.", "The remaining notes are on the crystal's structure and ground state.", "The ground state's moments on protactinium and plutonium are the spins alone, without the orbital moments that spin–orbit coupling brings. The real moments on protactinium and plutonium, and their order, may be quite different, and in many such metals they vanish.", "The magnetic order is undecided, since an order that lay near or below parallel spins in rougher runs has no final run on this structure.", "Relaxing the crystal in its magnetic order failed or led to another order, so its structure is not its own minimum.", "A distortion to a lower symmetry shifts atoms by up to 0.02 Å, which is averaged out in the structure that is given.", "Spin–orbit coupling takes the ground state's density of states at the Fermi level from 0.52 to 0.98 per eV per atom. So large a change may come from a sharp peak, and is then unreliable."]}, "run_times": {"this_property": ["HSE06 single point with band energies, 3 runs (11 atoms, 40 k-points, spin-polarised): from 29 min to 2.0 h (both of those: bands at 12 k-points) on 32 vCPUs (Intel Xeon), summing to 3.9 h.", "PBEsol+U single point, 2 runs (11 atoms, 8 k-points, spin-polarised): 62 s to 9.1 min each on 4 vCPUs (Intel Xeon).", "PBEsol+U search for the lowest filling of the orbitals (11 atoms, 8 k-points, spin-polarised, light settings): 4.2 min on 4 vCPUs (Intel Xeon).", "Together these used 127 vCPU-hours."]}}